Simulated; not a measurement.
{"formula": "Hf4Co2IrCu", "space_group": "R-3m", "property": "electric field gradients and quadrupole couplings", "method": {"name": "r²SCAN", "program": "dft", "known_error": "These runs use the DFT code's usual PAW data, as the ground state did."}, "notes": ["The gradients are for atoms at rest. Vzz is the tensor's principal value of largest size. A coupling is the size of eQVzz/h, for the isotope's tabulated quadrupole moment Q (Stone, IAEA, INDC(NDS)-0833, 2021). A site's number counts its element's sites in the structure's order.", "Spin–orbit coupling is left out, which can move the gradients at and beside Hf and Ir. In our tests it moved some heavy elements' by next to nothing, and Bi's in Bi₂Se₃ by over half.", "The gradients are those of the magnetic state, whose order, uneven filling of the orbitals or slight distortion can give a site a gradient or an asymmetry that the structure's symmetry forbids. Where it makes a site's atoms differ, the largest is given. An NQR line leaves out the hyperfine field of that order, which would split it.", "The remaining notes are on the crystal's structure and ground state.", "r²SCAN puts the magnetic metals Cr, Fe and Co too low in energy beside many of their compounds, so one that has been made can seem unstable, most of all where that element is among its competing phases.", "r²SCAN can give a metal moments that are too large, or that the real one lacks, and can choose the wrong order."], "caution": "Some of these results are doubtful; see the notes after them.", "values": {"sites": {"Hf1": {"Vzz_1e21_V_per_m2": -7.56, "asymmetry": 0.0, "isotope": "177Hf", "quadrupole_coupling_size_MHz": 616, "highest_NQR_line_MHz": 132}, "Hf2": {"Vzz_1e21_V_per_m2": 6.8, "asymmetry": 0.0, "isotope": "177Hf", "quadrupole_coupling_size_MHz": 554, "highest_NQR_line_MHz": 119}, "Co": {"Vzz_1e21_V_per_m2": 0.08, "asymmetry": 0.0, "isotope": "59Co", "quadrupole_coupling_size_MHz": 0.778, "highest_NQR_line_MHz": 0.167}, "Ir": {"Vzz_1e21_V_per_m2": -1.54, "asymmetry": 0.0, "Vzz_axis": "along c (towards a neighbouring Hf)", "isotope": "191Ir", "quadrupole_coupling_size_MHz": 30.4, "highest_NQR_line_MHz": 15.2}, "Cu": {"Vzz_1e21_V_per_m2": -0.2, "asymmetry": 0.0, "isotope": "63Cu", "quadrupole_coupling_size_MHz": 1.08, "highest_NQR_line_MHz": 0.542}}}, "structure": {"cell": {"a": 4.533, "c": 22.29}, "sites": [["Hf", "6c", 0, 0, 0.1263], ["Hf", "6c", 0, 0, 0.3762], ["Co", "6c", 0, 0, 0.2495], ["Ir", "3a", 0, 0, 0], ["Cu", "3b", 0, 0, 0.5]], "relaxed_in": "r²SCAN", "starting_structure": "a calculated one from the Alexandria database"}, "ground_state": {"method": "r²SCAN", "program": "dft", "energy_above_hull_meV_per_atom": 23, "magnetic_order": "ferromagnetic"}, "notes_on_the_results": {"notes": ["By Löwdin's projections in the DFT code, Ir's d orbitals hold 7.92 electrons, and dxy + dx²−y² − (dxz + dyz)/2 − dz² is −0.01, with z along the axis of Vzz. These counts move charge from anions to cations, so they compare only between sites with like neighbours, and to about 0.03 electron. A positive imbalance makes Vzz more positive, but uneven p orbitals, which aren't counted, often outweigh it.", "The gradient at Ir is less sure than the known error says.", "At Hf1, Hf2, Co and Cu, a coarser mesh of k-points may change the gradient by up to a quarter, or by 0.04 × 10²¹ V/m² where it is small."]}, "run_times": {"this_property": ["r²SCAN single point with electric field gradients (8 atoms, 2,916 k-points, spin-polarised): 81 s on 16 vCPUs (Intel Xeon).", "r²SCAN single point with electric field gradients on a coarser k-mesh as a check (8 atoms, 1,372 k-points, spin-polarised): 1.8 min on 16 vCPUs (Intel Xeon).", "r²SCAN single point (8 atoms, 864 k-points, spin-polarised): 39 s on 16 vCPUs (AMD EPYC).", "Together these used 61 vCPU-minutes."]}}